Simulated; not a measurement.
{"material": "amorphous La₅₃Al₄₁Zr₆ oxide", "nominal_atomic_percent": {"Al": 16.21, "La": 20.95, "O": 60.47, "Zr": 2.37}, "how_its_cells_were_made": "The learned potential PET-MAD-S 1.6 cooled 6 melts of about 100 atoms (starting temperature 3200 to 4200 K) at 71 to 92 K/ps, with its pressure corrected to DFT's, to 45% of their starting temperature, and then to 300 K in a few ps. VASP, in r²SCAN+rVV10 without spin, then relaxed each glass's atoms and volume at 0 K. Springs kept the hot anions from pairing. So fast a quench leaves more disorder than a real glass has, and the composition may really crystallise or unmix.", "cell": "Number 3 of 6. One cell's values scatter about the glass's.", "atoms_in_the_cell": {"Al": 17, "La": 21, "O": 61, "Zr": 2}, "structure": {"method": "A learned potential's quench, last relaxed in r²SCAN+rVV10 by our DFT code.", "cubic_cell_side_angstrom": 11.356, "positions_angstrom": {"Al": [[7.77, 4.49, 1.0], [10.87, 4.91, 5.71], [10.28, 1.17, 6.56], [0.79, 10.47, 7.22], [10.87, 0.47, 3.5], [6.51, 3.53, 9.46], [6.58, 8.06, 5.08], [10.56, 5.84, 2.46], [4.33, 1.88, 8.13], [8.5, 9.73, 3.54], [3.61, 6.89, 8.04], [9.58, 10.85, 10.17], [9.91, 4.64, 10.26], [8.76, 3.51, 7.47], [7.43, 1.03, 8.11], [7.28, 7.08, 2.22], [0.49, 1.14, 9.27]], "La": [[0.09, 7.48, 8.73], [3.76, 2.05, 11.05], [5.18, 6.37, 11.11], [1.81, 5.93, 0.28], [1.27, 4.09, 8.24], [7.71, 6.48, 8.2], [5.42, 10.01, 8.01], [5.59, 9.63, 1.65], [4.96, 4.58, 6.4], [1.57, 8.89, 2.04], [0.33, 2.63, 0.91], [10.6, 8.2, 5.17], [4.84, 3.54, 2.55], [3.04, 9.01, 5.52], [1.97, 1.88, 5.29], [8.21, 1.31, 0.91], [2.09, 5.75, 4.08], [7.88, 4.69, 4.2], [9.39, 8.14, 0.3], [2.69, 9.81, 10.17], [6.28, 0.85, 4.92]], "O": [[7.28, 3.11, 2.05], [11.15, 7.28, 1.7], [9.86, 3.96, 8.67], [3.52, 8.66, 8.09], [5.38, 9.13, 5.82], [2.36, 11.02, 0.73], [7.01, 7.71, 0.59], [8.83, 10.45, 0.35], [7.15, 4.11, 7.88], [8.15, 8.99, 5.17], [6.93, 4.69, 10.72], [3.83, 4.37, 4.35], [2.38, 6.11, 9.07], [3.65, 9.86, 3.05], [1.27, 0.32, 3.31], [5.78, 1.39, 7.3], [3.21, 2.8, 7.12], [0.2, 1.8, 7.63], [4.42, 8.66, 11.27], [7.36, 10.99, 3.09], [6.83, 6.37, 5.68], [0.99, 10.87, 8.89], [0.95, 3.97, 5.46], [7.16, 8.66, 8.45], [10.49, 5.89, 4.26], [10.2, 10.2, 3.68], [1.19, 8.18, 10.92], [9.99, 9.3, 9.43], [4.98, 0.74, 1.36], [6.17, 7.92, 3.36], [0.49, 4.68, 2.13], [1.62, 2.23, 10.05], [3.4, 6.44, 6.32], [2.75, 6.89, 2.12], [2.63, 2.37, 1.79], [8.31, 11.15, 9.02], [10.41, 10.77, 6.8], [8.83, 5.68, 2.0], [10.18, 1.37, 2.15], [10.53, 0.95, 10.42], [6.39, 5.5, 1.99], [0.3, 4.6, 10.5], [5.22, 6.29, 8.56], [2.1, 11.07, 6.24], [10.76, 1.45, 4.94], [3.92, 4.5, 0.47], [0.09, 5.86, 7.04], [7.22, 1.96, 9.68], [4.0, 0.47, 9.15], [9.45, 6.35, 10.04], [4.8, 3.23, 9.19], [7.32, 10.97, 6.81], [9.45, 7.77, 7.23], [9.3, 4.23, 5.98], [8.63, 8.23, 2.62], [6.37, 3.23, 4.84], [1.37, 8.04, 4.24], [8.71, 1.81, 7.09], [0.84, 8.75, 6.9], [4.11, 1.31, 4.15], [9.25, 3.69, 0.25]], "Zr": [[3.16, 0.45, 2.48], [8.71, 9.65, 7.58]]}}, "density": {"method": "The volume that VASP's r²SCAN+rVV10 gave after the learned potential's quench.", "known_error": "It was 4% from the measured density (root mean square) in 45 oxide glasses and dense films.", "g_per_cm3": 5.14}, "thermal_conductivity": {"method": "Calculated by the harmonic theory of Allen and Feldman, in r²SCAN+rVV10 without spin, by our plane-wave PAW DFT code. That relaxed the cell's atoms again at its volume, to 0.003 eV/Å, and found its force constants by perturbation theory, at 500 eV and Γ. They were interpolated to 4×4×4 wavevectors, with the long-ranged forces of the Born charges. A mode's diffusivity sums its couplings to the others by the heat flux, and we gave that sum's delta function a Gaussian's standard deviation of 1 meV, which is four spacings of the lower half of the modes. The modes have Bose–Einstein statistics, and the structure is frozen at every temperature. Anharmonicity, the long free paths of sound waves, any electrons' heat and a film's interfaces are left out.", "known_error": "It usually reads low, and it failed its check on films. For about 55 bulk oxide glasses at room temperature, it gave a median 0.8 of the measured value, and 0.65 to 1.1 for eight in ten. About a quarter of those were measured as diffusivities, which we multiplied by our own heat capacities. For 19 oxide and nitride films the median was 0.8 too, but that range was 0.5 to 1.6, and it predicted the changes between one laboratory's films no better than assuming none. In–Zn and In–Ga–Zn oxides read 0.45 to 0.75, and no oxide of Hf or Zr could be checked. Other temperatures are nearly unchecked, and the cold values can be much lower still, as Si₃N₄'s was at 100 K.", "cautions": ["Some of these results are doubtful; see the notes after them."], "at_300_k_w_per_m_k": 0.767, "along_x_y_and_z_at_300_k_w_per_m_k": [0.745, 0.772, 0.786], "by_temperature_w_per_m_k": {"100 K": 0.399, "150 K": 0.543, "200 K": 0.646, "250 K": 0.717, "300 K": 0.767, "400 K": 0.829, "500 K": 0.864, "600 K": 0.885}, "notes_on_the_results": {"cautions": ["In this cell, some interpolated modes away from Γ are imaginary, and are left out."]}}, "dielectric_response": {"method": "Perturbation theory in r²SCAN+rVV10 by our DFT code, on a shifted 2×2×2 mesh, with the ions' part from the harmonic modes at Γ. One soft mode can dominate that part in a cell.", "known_error": "These weren't themselves checked against measurements. In 356 oxide cells both constants were a median 2% above those of a method in VASP, whose static constant erred by about 25% against measured oxides. That one was 1.6 to 1.8 times too high for five of nine films with much La or Zr, and only 0.4 to 0.6 of the four highest measured constants, those of Nb₂O₅, SrTa₂O₆, LaLuO₃ and a bismuth borate.", "electronic_dielectric_constant": 3.71, "static_dielectric_constant": 22.9, "mean_born_charges_e": {"Al": 2.68, "La": 4.04, "O": -2.29, "Zr": 4.73}}, "run_times": ["r²SCAN+rVV10 relaxation, perturbation theory with a field and Allen–Feldman sums in our DFT code (101 atoms): 578 s on 16 vCPUs (AMD EPYC)."]}